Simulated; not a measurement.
{"formula": "K2AlF5·H2O", "space_group": "Cmcm", "property": "point defect", "of": {"defect": "N on O's site"}, "method": {"name": "r²SCAN supercell at one k-point, searched from several starting structures in PBEsol, corrected for its size, and set against HSE06's band edges", "program": "VASP 6.6.1, with our DFT code for the band edges and the permittivity, and pydefect 0.10.1 for the correction", "known_error": "Twenty-four acceptors' levels were 0.26 eV from measured ones on average, and mostly too deep; formation energies were 0.5 eV off for Schottky and Frenkel pairs, nearly all in halides, and a like calculation of neutral oxygen vacancies was 0.8 eV off."}, "notes": ["Charges from +1 to −1 were calculated, in a supercell of 88 atoms whose images lie 11.0 Å apart. There, at one mean-value k-point, away from Γ, VASP relaxed ten defect structures with PBEsol, and then, with r²SCAN, the best at each charge that the defect held. A relaxation stops, often at its first step in the second functional, once it is predicted to gain under 4 meV more in the first or 8 meV in the second, and that gain is counted. One that runs out of steps may have up to 50 meV left. The size correction (after Kumagai and Oba) uses a static permittivity of 5.5 to 6.1 by axis.", "Only the nearest neighbours are listed, so longer bonds may be left out.", "The remaining notes are on the crystal's structure and ground state.", "The gap in r²SCAN is typically 20 to 30% too narrow, by our tests."], "caution": "Some of these results are doubtful; see the notes after them.", "structure": {"cell": {"a": 9.045, "b": 7.992, "c": 7.489}, "sites": [["K", "8g", 0.2161, 0.2809, 0.25], ["Al", "4a", 0, 0, 0], ["O", "4c", 0, 0.5315, 0.25], ["H", "8f", 0, 0.3938, 0.6474], ["F", "4c", 0, 0.0016, 0.25], ["F", "8e", 0.1967, 0, 0], ["F", "8f", 0, 0.2238, 0.5]], "relaxed_in": "r²SCAN", "starting_structure": "a measured one from the Crystallography Open Database"}, "values": {"stable_charges": null, "transition_levels": null, "formation_energy_with_fermi_level_at_valence_band_top_eV": null, "formation_energy_with_fermi_level_in_mid_gap_eV": null}, "ground_state": {"method": "r²SCAN", "program": "our DFT code", "energy_above_hull_meV_per_atom": 0, "magnetic_order": "none"}, "notes_on_the_results": {"notes": ["The band edges are HSE06's, by our DFT code, 8.4 eV apart. Aligned by the mean electrostatic potential, HSE06's valence-band top lies 0.98 eV below r²SCAN's, and its conduction-band bottom 0.27 eV above r²SCAN's, whose gap is 7.11 eV with the supercell's settings. Unless it is said below, a deep level stays put while those edges move, so its depth changes by that edge's shift.", "The defect's levels aren't settled, since at a charge of +1 a run didn't finish or didn't settle.", "The study goes on without counting those runs of the defect, so none of the numbers below is settled. As the Fermi level rises through the gap, the defect's charge goes from +1 to 0, then −1. (+1/0) lies 2.00 eV above the valence-band top and 6.36 eV below the conduction-band bottom. (0/−1) lies 5.33 eV above the valence-band top and 3.03 eV below the conduction-band bottom. A missing state could only deepen the acceptor level.", "At a charge of −1, it has 2 H at 1.02 Å, where O had 2 H at 0.97 Å, and lies 0.3 Å off the site. At a charge of 0, with one unpaired electron and 94% of the atoms' spin on one N, it has 2 H at 1.03 Å, where O had 2 H at 0.97 Å. At a charge of +1, it has 2 H at 1.03 Å, where O had 2 H at 0.97 Å, and lies 0.8 Å off the site, and one H atom has moved 1.1 Å off its site.", "Formation energy, not settled: 3.71 eV with the Fermi level in mid-gap (1.71 eV at the valence-band top and 0.68 eV at the conduction-band bottom), under the conditions of growth that favour the defect most, with chemical potentials, counted from the elements at 0 K, of −1.03 eV for N and −1.72 eV for O, in equilibrium with H₂ gas at 1000 K and 1 bar, N₂ gas at 1000 K and 1 bar and solid K₂AlF₅ (structure by analogy).", "At a charge of −1 the defect can capture a hole from the valence-band top, which frees 5.33 eV. Its luminescence isn't settled, since its levels aren't, so these numbers are only for information. The atoms then move, by 5.0 amu^½ Å in mass-weighted distance, and give 1.37 eV to phonons, so the emission peaks at 3.95 eV. Of that relaxation, 0.68 eV is the correction for the cell's size, mostly for the ions' polarisation beyond it. The motion and its forces are only those within the cell. By the forces that set off that motion, the phonons' mean energy is 68 meV, and so the Huang–Rhys factor is 20. That makes the band 0.72 eV wide at half its height in the cold, and 0.77 eV at 300 K. The two states' parabolas cross 2.8 eV up, which is the classical barrier to capture without light. Any error in HSE06's gap passes into these energies.", "At a charge of +1 at least one starting structure didn't settle, or rearranged the whole cell, and is left out."]}, "run_times": {"this_property": ["Our DFT code, r²SCAN single point (22 atoms, 36 k-points): 26 s on 4 vCPUs (Intel Xeon).", "Our DFT code, HSE06 single point (22 atoms, 3×3×3 k-mesh): 17 s on 16 vCPUs (AMD EPYC).", "Our DFT code, r²SCAN single point with band energies (22 atoms, 64 k-points, bands at 4 k-points): 22 s on 4 vCPUs (Intel Xeon).", "Our DFT code, r²SCAN DFPT Γ-point phonons, permittivity and Born charges with their ground state (22 atoms, 36 k-points, further k-points of its own for the field's response): 30 s on 16 vCPUs (AMD EPYC).", "pydefect, finite-size charge corrections, 9 runs: 2 to 3 s each on 4 vCPUs, summing to 21 s.", "Its runs, timed or not, include those on the perfect crystal, and any on an element, but not those behind its hull of competing phases."]}}